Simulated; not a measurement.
{"series": "A free film of Hf0.5Zr0.5O2 with faces that come from the fluorite cube's {111}, 5 layers of cations thick, at its crystal's own lattice, with 4 × (HF taken up) on each face of the cell", "what_changes": "the phase and its face", "about": "These values are gathered from the members' own records, and the series may have further members that aren't given here. A pair of members is compared in the methods that have both. The methods disagree on it if two put it in opposite orders, each by more than any stated margin, and it's otherwise too close to tell if one is within that margin. Signs are counted likewise. A percentage is null where the mean size is within the margin. Agreement between methods doesn't show that they're right.", "quantities": [{"quantity": "the mean surface energy of its two faces, against free HF at 0 K, in J/m²", "methods_and_checks": ["Single points, in VASP unless another code is named, on r²SCAN+rVV10 structures that the learned potential PET-MAD searched, at 0 K with static nuclei. One-shot HSE06 is HSE06's energy and levels on r²SCAN+rVV10's orbitals, without self-consistency. It hasn't been checked against measurements. A search with twice the effort, from another seed, found a lower form, by over 0.02 J/m², in 3 of 34 films with an ending or moved ions that keep their phase. The largest gain was 0.09 J/m², or 8% of their mean surface energy. The records give the forms so found, but a film with no such start may have missed as much."], "members": [{"member": "monoclinic (P2₁/c), (-111)", "r²SCAN+rVV10": -1.076, "r²SCAN": -1.134, "PBEsol": -1.019, "LDA": -1.333, "one-shot HSE06": -0.944}, {"member": "monoclinic (P2₁/c), (111)", "r²SCAN+rVV10": -0.841, "r²SCAN": -0.916, "PBEsol": -0.833, "LDA": -1.09, "one-shot HSE06": -0.783}, {"member": "polar orthorhombic (Pca2₁), (111)", "note": "Its faces have over 11 μC/cm² of uncancelled charge. Some of its molecules are on no cation, and its levels depend on how those are turned, so they aren't compared."}, {"member": "tetragonal (P4₂/nmc), (101)", "note": "A film that we count as having left this phase is 0.02 J/m² lower in r²SCAN+rVV10. The bare film that its change counts from is only metastable, 0.03 J/m² over one that has left the phase, in r²SCAN+rVV10.", "r²SCAN+rVV10": -0.938, "r²SCAN": -1.035, "PBEsol": -0.909, "LDA": -1.131, "one-shot HSE06": -0.896}], "agreement": {"margin": 0.02, "all methods": {"on_each_member's_sign": {"agree": 3, "disagree": 0}, "on_each_pair's_order": {"agree": 3, "disagree": 0}}, "r²SCAN against r²SCAN+rVV10": {"on_each_member's_sign": {"agree": 3, "disagree": 0}, "on_each_pair's_order": {"agree": 3, "disagree": 0}, "mean_difference": -0.0767, "mean_absolute_difference_as_percent_of_the_mean_size": 8.1, "mean_absolute_difference_in_changes_between_members_as_percent_of_their_mean_size": 16.6}, "PBEsol against r²SCAN+rVV10": {"on_each_member's_sign": {"agree": 3, "disagree": 0}, "on_each_pair's_order": {"agree": 3, "disagree": 0}, "mean_difference": 0.0313, "mean_absolute_difference_as_percent_of_the_mean_size": 3.3, "mean_absolute_difference_in_changes_between_members_as_percent_of_their_mean_size": 20.9}, "LDA against r²SCAN+rVV10": {"on_each_member's_sign": {"agree": 3, "disagree": 0}, "on_each_pair's_order": {"agree": 3, "disagree": 0}, "mean_difference": -0.233, "mean_absolute_difference_as_percent_of_the_mean_size": 24.5, "mean_absolute_difference_in_changes_between_members_as_percent_of_their_mean_size": 27.2}, "one-shot HSE06 against r²SCAN+rVV10": {"on_each_member's_sign": {"agree": 3, "disagree": 0}, "on_each_pair's_order": {"agree": 3, "disagree": 0}, "mean_difference": 0.0773, "mean_absolute_difference_as_percent_of_the_mean_size": 8.1, "mean_absolute_difference_in_changes_between_members_as_percent_of_their_mean_size": 38.3}}}, {"quantity": "the film's energy over the compound's usual crystal, against free HF at 0 K, in meV per cation", "methods_and_checks": ["Single points, in VASP unless another code is named, on r²SCAN+rVV10 structures that the learned potential PET-MAD searched, at 0 K with static nuclei. One-shot HSE06 is HSE06's energy and levels on r²SCAN+rVV10's orbitals, without self-consistency. It hasn't been checked against measurements. A search with twice the effort, from another seed, found a lower form, by over 0.02 J/m², in 3 of 34 films with an ending or moved ions that keep their phase. The largest gain was 0.09 J/m², or 8% of their mean surface energy. The records give the forms so found, but a film with no such start may have missed as much."], "members": [{"member": "monoclinic (P2₁/c), (-111)", "r²SCAN+rVV10": -295.4, "r²SCAN": -311.3, "PBEsol": -279.7, "LDA": -365.7, "one-shot HSE06": -259.2}, {"member": "monoclinic (P2₁/c), (111)", "r²SCAN+rVV10": -257.2, "r²SCAN": -279.9, "PBEsol": -254.6, "LDA": -333.1, "one-shot HSE06": -239.4}, {"member": "polar orthorhombic (Pca2₁), (111)", "note": "Its faces have over 11 μC/cm² of uncancelled charge. Some of its molecules are on no cation, and its levels depend on how those are turned, so they aren't compared.", "r²SCAN+rVV10": -190.3, "r²SCAN": -201.0, "PBEsol": -173.5, "LDA": -253.5, "one-shot HSE06": -149.2}, {"member": "tetragonal (P4₂/nmc), (101)", "note": "A film that we count as having left this phase is 0.02 J/m² lower in r²SCAN+rVV10. The bare film that its change counts from is only metastable, 0.03 J/m² over one that has left the phase, in r²SCAN+rVV10.", "r²SCAN+rVV10": -169.2, "r²SCAN": -177.0, "PBEsol": -149.2, "LDA": -233.6, "one-shot HSE06": -126.3}], "agreement": {"margin": 3.0, "all methods": {"on_each_member's_sign": {"agree": 4, "disagree": 0}, "on_each_pair's_order": {"agree": 6, "disagree": 0}}, "r²SCAN against r²SCAN+rVV10": {"on_each_member's_sign": {"agree": 4, "disagree": 0}, "on_each_pair's_order": {"agree": 6, "disagree": 0}, "mean_difference": -14.3, "mean_absolute_difference_as_percent_of_the_mean_size": 6.3, "mean_absolute_difference_in_changes_between_members_as_percent_of_their_mean_size": 11.2}, "PBEsol against r²SCAN+rVV10": {"on_each_member's_sign": {"agree": 4, "disagree": 0}, "on_each_pair's_order": {"agree": 6, "disagree": 0}, "mean_difference": 13.8, "mean_absolute_difference_as_percent_of_the_mean_size": 6.0, "mean_absolute_difference_in_changes_between_members_as_percent_of_their_mean_size": 12.0}, "LDA against r²SCAN+rVV10": {"on_each_member's_sign": {"agree": 4, "disagree": 0}, "on_each_pair's_order": {"agree": 6, "disagree": 0}, "mean_difference": -68.5, "mean_absolute_difference_as_percent_of_the_mean_size": 30.0, "mean_absolute_difference_in_changes_between_members_as_percent_of_their_mean_size": 9.9}, "one-shot HSE06 against r²SCAN+rVV10": {"on_each_member's_sign": {"agree": 4, "disagree": 0}, "on_each_pair's_order": {"agree": 6, "disagree": 0}, "mean_difference": 34.5, "mean_absolute_difference_as_percent_of_the_mean_size": 15.1, "mean_absolute_difference_in_changes_between_members_as_percent_of_their_mean_size": 18.0}}}, {"quantity": "the film's gap, in eV", "methods_and_checks": ["Single points, in VASP unless another code is named, on r²SCAN+rVV10 structures that the learned potential PET-MAD searched, at 0 K with static nuclei. One-shot HSE06 is HSE06's energy and levels on r²SCAN+rVV10's orbitals, without self-consistency. The crystals' ionisation energies in HSE06, one-shot or self-consistent, against 9 from photoemission on oxides and GaN: 7% off on average (our mark is 10%), and 3 are too large in size; the changes between them are 71% off (mark 50%), and 24 of 27 go the right way. This missed our marks. A search with twice the effort, from another seed, found a lower form, by over 0.02 J/m², in 3 of 34 films with an ending or moved ions that keep their phase. The largest gain was 0.09 J/m², or 8% of their mean surface energy. The records give the forms so found, but a film with no such start may have missed as much. With hydrogen on the faces, the levels depend on which of several nearly tied arrangements is lowest. In 33 of our first 94 watered films with several forms, those within 0.1 eV of each other differed by over 0.5 eV in the vacuum's step, and by up to 1.9 eV, or 30% of an ionisation energy. One-shot gaps are wider than self-consistent ones by 10% in TiO2, 32% in CeO2, and within 5% of them in our other compounds that had both."], "members": [{"member": "monoclinic (P2₁/c), (-111)", "r²SCAN+rVV10": 4.39, "one-shot HSE06": 5.58}, {"member": "monoclinic (P2₁/c), (111)", "r²SCAN+rVV10": 4.36, "one-shot HSE06": 5.56}, {"member": "polar orthorhombic (Pca2₁), (111)", "note": "Its faces have over 11 μC/cm² of uncancelled charge. Some of its molecules are on no cation, and its levels depend on how those are turned, so they aren't compared."}, {"member": "tetragonal (P4₂/nmc), (101)", "note": "A film that we count as having left this phase is 0.02 J/m² lower in r²SCAN+rVV10. The bare film that its change counts from is only metastable, 0.03 J/m² over one that has left the phase, in r²SCAN+rVV10.", "r²SCAN+rVV10": 4.91, "one-shot HSE06": 6.15}], "agreement": {"margin": 0.05, "one-shot HSE06 against r²SCAN+rVV10": {"on_each_member's_sign": {"agree": 3, "disagree": 0}, "on_each_pair's_order": {"agree": 2, "disagree": 0, "too_close_to_tell": 1}, "mean_difference": 1.21, "mean_absolute_difference_as_percent_of_the_mean_size": 26.6, "mean_absolute_difference_in_changes_between_members_as_percent_of_their_mean_size": 9.1}}}, {"quantity": "the crystal's ionisation energy through the film's faces, as their mean, in eV", "methods_and_checks": ["Single points, in VASP unless another code is named, on r²SCAN+rVV10 structures that the learned potential PET-MAD searched, at 0 K with static nuclei. One-shot HSE06 is HSE06's energy and levels on r²SCAN+rVV10's orbitals, without self-consistency. The crystals' ionisation energies in HSE06, one-shot or self-consistent, against 9 from photoemission on oxides and GaN: 7% off on average (our mark is 10%), and 3 are too large in size; the changes between them are 71% off (mark 50%), and 24 of 27 go the right way. This missed our marks. A search with twice the effort, from another seed, found a lower form, by over 0.02 J/m², in 3 of 34 films with an ending or moved ions that keep their phase. The largest gain was 0.09 J/m², or 8% of their mean surface energy. The records give the forms so found, but a film with no such start may have missed as much. With hydrogen on the faces, the levels depend on which of several nearly tied arrangements is lowest. In 33 of our first 94 watered films with several forms, those within 0.1 eV of each other differed by over 0.5 eV in the vacuum's step, and by up to 1.9 eV, or 30% of an ionisation energy. One-shot gaps are wider than self-consistent ones by 10% in TiO2, 32% in CeO2, and within 5% of them in our other compounds that had both."], "members": [{"member": "monoclinic (P2₁/c), (-111)", "r²SCAN+rVV10": 6.71, "one-shot HSE06": 7.44}, {"member": "monoclinic (P2₁/c), (111)", "r²SCAN+rVV10": 7.86, "one-shot HSE06": 8.59}, {"member": "polar orthorhombic (Pca2₁), (111)", "note": "Its faces have over 11 μC/cm² of uncancelled charge. Some of its molecules are on no cation, and its levels depend on how those are turned, so they aren't compared."}, {"member": "tetragonal (P4₂/nmc), (101)", "note": "A film that we count as having left this phase is 0.02 J/m² lower in r²SCAN+rVV10. The bare film that its change counts from is only metastable, 0.03 J/m² over one that has left the phase, in r²SCAN+rVV10.", "r²SCAN+rVV10": 6.91, "one-shot HSE06": 7.61}], "agreement": {"margin": 0.05, "one-shot HSE06 against r²SCAN+rVV10": {"on_each_member's_sign": {"agree": 3, "disagree": 0}, "on_each_pair's_order": {"agree": 3, "disagree": 0}, "mean_difference": 0.72, "mean_absolute_difference_as_percent_of_the_mean_size": 10.1, "mean_absolute_difference_in_changes_between_members_as_percent_of_their_mean_size": 2.6}}}, {"quantity": "the energy of the change from the bare film, against free HF at 0 K, in eV for each (HF taken up)", "methods_and_checks": ["Single points, in VASP unless another code is named, on r²SCAN+rVV10 structures that the learned potential PET-MAD searched, at 0 K with static nuclei. One-shot HSE06 is HSE06's energy and levels on r²SCAN+rVV10's orbitals, without self-consistency. It hasn't been checked against measurements. A search with twice the effort, from another seed, found a lower form, by over 0.02 J/m², in 3 of 34 films with an ending or moved ions that keep their phase. The largest gain was 0.09 J/m², or 8% of their mean surface energy. The records give the forms so found, but a film with no such start may have missed as much."], "members": [{"member": "monoclinic (P2₁/c), (-111)", "r²SCAN+rVV10": -1.719, "r²SCAN": -1.599, "PBEsol": -1.472, "LDA": -1.835, "one-shot HSE06": -1.39}, {"member": "monoclinic (P2₁/c), (111)", "r²SCAN+rVV10": -1.899, "r²SCAN": -1.778, "PBEsol": -1.66, "LDA": -2.039, "one-shot HSE06": -1.588}, {"member": "polar orthorhombic (Pca2₁), (111)", "note": "Its faces have over 11 μC/cm² of uncancelled charge. Some of its molecules are on no cation, and its levels depend on how those are turned, so they aren't compared.", "r²SCAN+rVV10": -1.75, "r²SCAN": -1.64, "PBEsol": -1.528, "LDA": -1.868, "one-shot HSE06": -1.456}, {"member": "tetragonal (P4₂/nmc), (101)", "note": "A film that we count as having left this phase is 0.02 J/m² lower in r²SCAN+rVV10. The bare film that its change counts from is only metastable, 0.03 J/m² over one that has left the phase, in r²SCAN+rVV10.", "r²SCAN+rVV10": -1.721, "r²SCAN": -1.625, "PBEsol": -1.496, "LDA": -1.811, "one-shot HSE06": -1.46}], "agreement": {"margin": 0.03, "all methods": {"on_each_member's_sign": {"agree": 4, "disagree": 0}, "on_each_pair's_order": {"agree": 4, "disagree": 0, "too_close_to_tell": 2}}, "r²SCAN against r²SCAN+rVV10": {"on_each_member's_sign": {"agree": 4, "disagree": 0}, "on_each_pair's_order": {"agree": 4, "disagree": 0, "too_close_to_tell": 2}, "mean_difference": 0.112, "mean_absolute_difference_as_percent_of_the_mean_size": 6.3, "mean_absolute_difference_in_changes_between_members_as_percent_of_their_mean_size": 14.9}, "PBEsol against r²SCAN+rVV10": {"on_each_member's_sign": {"agree": 4, "disagree": 0}, "on_each_pair's_order": {"agree": 4, "disagree": 0, "too_close_to_tell": 2}, "mean_difference": 0.233, "mean_absolute_difference_as_percent_of_the_mean_size": 13.2, "mean_absolute_difference_in_changes_between_members_as_percent_of_their_mean_size": 15.6}, "LDA against r²SCAN+rVV10": {"on_each_member's_sign": {"agree": 4, "disagree": 0}, "on_each_pair's_order": {"agree": 4, "disagree": 0, "too_close_to_tell": 2}, "mean_difference": -0.116, "mean_absolute_difference_as_percent_of_the_mean_size": 6.5, "mean_absolute_difference_in_changes_between_members_as_percent_of_their_mean_size": 26.7}, "one-shot HSE06 against r²SCAN+rVV10": {"on_each_member's_sign": {"agree": 4, "disagree": 0}, "on_each_pair's_order": {"agree": 4, "disagree": 0, "too_close_to_tell": 2}, "mean_difference": 0.299, "mean_absolute_difference_as_percent_of_the_mean_size": 16.9, "mean_absolute_difference_in_changes_between_members_as_percent_of_their_mean_size": 38.8}}}, {"quantity": "the mean surface stress, in N/m", "methods_and_checks": ["Single points, in VASP unless another code is named, on r²SCAN+rVV10 structures that the learned potential PET-MAD searched, at 0 K with static nuclei. One-shot HSE06 is HSE06's energy and levels on r²SCAN+rVV10's orbitals, without self-consistency. It hasn't been checked against measurements. A search with twice the effort, from another seed, found a lower form, by over 0.02 J/m², in 3 of 34 films with an ending or moved ions that keep their phase. The largest gain was 0.09 J/m², or 8% of their mean surface energy. The records give the forms so found, but a film with no such start may have missed as much."], "members": [{"member": "monoclinic (P2₁/c), (-111)", "r²SCAN+rVV10": -0.46}, {"member": "monoclinic (P2₁/c), (111)", "r²SCAN+rVV10": -0.83}, {"member": "polar orthorhombic (Pca2₁), (111)", "note": "Its faces have over 11 μC/cm² of uncancelled charge. Some of its molecules are on no cation, and its levels depend on how those are turned, so they aren't compared."}, {"member": "tetragonal (P4₂/nmc), (101)", "note": "A film that we count as having left this phase is 0.02 J/m² lower in r²SCAN+rVV10. The bare film that its change counts from is only metastable, 0.03 J/m² over one that has left the phase, in r²SCAN+rVV10.", "r²SCAN+rVV10": -1.08}]}]}